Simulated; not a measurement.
{"formula": "Li6Sn2O7", "space_group": "P-1", "property": "Mössbauer parameters", "of": {"nucleus": "119Sn"}, "method": {"name": "r²SCAN", "program": "dft", "known_error": "In our tests its isomer shifts missed 27 measured ones by 0.12 mm/s on average, and its splittings were typically a quarter off, and too large for tin(II)."}, "notes": ["The parameters are for atoms at rest. Velocities are for the γ ray of 23.87 keV. The splitting has the sign of eQVzz, for the excited level's tabulated quadrupole moment Q of −132 mb (Stone, IAEA, INDC(NDS)-0833, 2021).", "The isomer shift is against CaSnO₃ or SnO₂, from the density at the nucleus by a straight line that is fitted to the measured shifts of 27 sites. How well it ranks similar crystals hasn't been tested.", "Spin–orbit coupling is left out, which can move the gradients at and beside Sn. In our tests it moved some heavy elements' by next to nothing, and Bi's in Bi₂Se₃ by over half.", "Where the asymmetry is near 1, the signs and Vzz's axis say little.", "The remaining notes are on the crystal's structure and ground state.", "The gap in r²SCAN is typically 20 to 30% too narrow, by our tests."], "structure": {"cell": {"a": 5.234, "b": 5.254, "c": 5.957, "alpha": 72.48, "beta": 88.84, "gamma": 79.25}, "sites": [["Li", "2i", 0.1296, 0.2831, 0.1698], ["Li", "2i", 0.1327, 0.3317, 0.6742], ["Li", "2i", 0.4344, 0.7368, 0.5604], ["Sn", "2i", 0.357, 0.7554, 0.0689], ["O", "1a", 0, 0, 0], ["O", "2i", 0.2382, 0.5153, 0.3659], ["O", "2i", 0.2702, 0.5155, 0.8743], ["O", "2i", 0.4956, -0.0002, 0.2353]], "relaxed_in": "r²SCAN", "starting_structure": "a calculated one from the Open Quantum Materials Database"}, "values": {"sites": {"Sn": {"isomer_shift_mm_per_s": 0.17, "quadrupole_splitting_mm_per_s": -0.6, "Vzz_1e21_V_per_m2": 6.42, "asymmetry": 0.91, "Vzz_axis": "towards a neighbouring O"}}}, "ground_state": {"method": "r²SCAN", "program": "dft", "energy_above_hull_meV_per_atom": 11, "magnetic_order": "none"}, "notes_on_the_results": {"notes": ["By Löwdin's projections, Sn's valence shell holds 0.82 s and 1.58 p electrons, of which the p orbital along the axis of Vzz holds 0.52 electrons, and the two across it 0.53 each on average. These counts move charge from anions to cations, so they compare only between sites with like neighbours, and to about 0.03 electron. In our tests an imbalance of under 0.2 electron followed the gradient poorly. In a few test crystals an s electron was worth about +3.6 mm/s of shift, and a p electron −0.4."]}, "run_times": {"this_property": ["r²SCAN single point with electric field gradients (15 atoms, 280 k-points): 9 s on 16 vCPUs (Intel Xeon).", "r²SCAN single point (15 atoms, 280 k-points): 6 s on 16 vCPUs (AMD EPYC).", "Together these used 4.0 vCPU-minutes."]}}